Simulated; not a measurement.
{"material": "amorphous Zr₀.₆Ti₀.₄O₁.₂₂N₀.₅₂ on GaN", "family": "amorphous insulators on GaN and silicon carbide", "design": {"channel": "GaN", "host": "Zr", "guest": "Ti", "share": 0.4, "nitrogen": 0.3}, "what": "one periodic stack of amorphous Zr₀.₆Ti₀.₄O₁.₂₂N₀.₅₂ and GaN(0001), with two interfaces", "formula": "Ga120Ti16Zr24H18N144O53", "method": "Quenched from the melt with the learned potential PET-MAD, and partly relaxed in r²SCAN with the channel's inner planes held. The barriers use this stack's line-up, HSE06 edges for the channel, and dielectric-dependent PBE0 edges for the vibrating glass. The channel is two mirrored halves, whose backs are capped with hydrogen and face each other across a gap.", "check_against_measurements": {"summary": "Barriers for holes were compared with 18 photoemission values from three groups, mostly of simple oxides on GaN. A change of insulator within one group's values was 0.63 eV off, against 1.03 eV for predicting no change, but among the metal oxides alone it was hardly better than predicting no change. Barriers for electrons failed the same check (1.6 eV off, no better than no change), and oxynitrides, the interface's own dipole and the other properties are unchecked.", "properties": {"barrier for holes": {"bar": "missed, with an error in a change of 0.63 eV, where 0.5 was allowed and predicting no change gives 1.03", "least_change_taken_as_resolved": "0.65 eV"}}, "failed": {"barrier for electrons": "an error in a change of 1.63 eV, against a bar of 0.50 and 1.60 for predicting no change"}}, "known_limit": "Against 12 measured cases on GaN and SiC, ten of this method's conduction edges were within about 0.8 eV, as often high as low. MgO's was about 3 eV too low, and that of an oxide of Al and Ti 1.5 eV too high. So a change in the barrier for electrons between insulators was no better than predicting none.", "caveats": ["By our own rule, a cell is partly crystallised if its cations' strongest Bragg peak is over half a perfect crystal's. Glassy ones have 0.15 to 0.4 of it, and some lie between.", "The hybrid's gaps of these glasses can miss those of real films by about 2 eV either way. Silica's is 9.9 eV against a measured 8.9 (Afanas'ev and Stesmans, 2000), and MgO's barriers on GaN are 2.3 eV for holes and 0.1 for electrons, against a measured 1.2 and 2.8 (Supardan and colleagues, 2019)."], "against_photoemission": "This very pair wasn't compared. In the check's ZrO₂ on GaN, the insulator's conduction edge over the channel's valence edge is 0.32 eV below one group's measured value, and the barrier for holes is 0.75 eV above one group's measured value. Nitrogen moves the valence edge, and this design may miss by another amount.", "quench_ps": 13.8, "partly_crystallised": false, "strongest_bragg_peak_of_the_cations": 0.415, "barriers_ev": {"electrons": 0.368, "holes": 0.065}, "r2scan_gap_at_one_k_point_ev": 2.363, "largest_force_left_ev_angstrom": 0.102, "structure_from_learned_potential": {"lattice_angstrom": [[9.567, 5.524, 0.0], [-9.567, 5.524, 0.0], [0.0, 0.0, 44.34]], "sites_fractional": [["Ga", 0.0037, 0.5059, 0.6317], ["Ga", 0.1702, 0.8425, 0.6328], ["Ga", 0.0028, 0.0046, 0.6321], ["Ga", 0.1697, 0.3373, 0.6316], ["Ga", 0.3367, 0.6745, 0.6335], ["Ga", 0.3369, 0.1748, 0.6342], ["Ga", 0.5062, 0.5082, 0.6321], ["Ga", 0.6675, 0.8364, 0.6329], ["Ga", 0.5048, 0.0087, 0.6329], ["Ga", 0.673, 0.3401, 0.6335], ["Ga", 0.8384, 0.6717, 0.6321], ["Ga", 0.8365, 0.1735, 0.6325], ["N", 0.1696, 0.6744, 0.619], ["N", 0.337, 0.0081, 0.6185], ["N", 0.17, 0.1703, 0.6183], ["N", 0.3373, 0.5064, 0.6191], ["N", 0.5041, 0.8407, 0.6183], ["N", 0.504, 0.3392, 0.6187], ["N", 0.6719, 0.6734, 0.6181], ["N", 0.8347, 0.004, 0.6188], ["N", 0.6708, 0.1736, 0.618], ["N", 0.8371, 0.5048, 0.6177], ["N", 0.0037, 0.8393, 0.6176], ["N", 0.0041, 0.3392, 0.6176], ["Ga", 0.1672, 0.6679, 0.5745], ["Ga", 0.3338, 0.0012, 0.5745], ["Ga", 0.1675, 0.1668, 0.5742], ["Ga", 0.3339, 0.5011, 0.5744], ["Ga", 0.5008, 0.8345, 0.5744], ["Ga", 0.5005, 0.3336, 0.5746], ["Ga", 0.6676, 0.6677, 0.5741], ["Ga", 0.8333, 0.0003, 0.5744], ["Ga", 0.667, 0.1675, 0.5743], ["Ga", 0.8334, 0.5001, 0.574], ["Ga", 0.0007, 0.834, 0.574], ["Ga", 0.0003, 0.3339, 0.5739], ["N", 0.0, 0.5, 0.5598], ["N", 0.1667, 0.8333, 0.5598], ["N", 0.0, 0.0, 0.5598], ["N", 0.1667, 0.3333, 0.5598], ["N", 0.3333, 0.6667, 0.5598], ["N", 0.3333, 0.1667, 0.5598], ["N", 0.5, 0.5, 0.5598], ["N", 0.6667, 0.8333, 0.5598], ["N", 0.5, 0.0, 0.5598], ["N", 0.6667, 0.3333, 0.5598], ["N", 0.8333, 0.6667, 0.5598], ["N", 0.8333, 0.1667, 0.5598], ["Ga", 0.0, 0.5, 0.5156], ["Ga", 0.1667, 0.8333, 0.5156], ["Ga", 0.0, 0.0, 0.5156], ["Ga", 0.1667, 0.3333, 0.5156], ["Ga", 0.3333, 0.6667, 0.5156], ["Ga", 0.3333, 0.1667, 0.5156], ["Ga", 0.5, 0.5, 0.5156], ["Ga", 0.6667, 0.8333, 0.5156], ["Ga", 0.5, 0.0, 0.5156], ["Ga", 0.6667, 0.3333, 0.5156], ["Ga", 0.8333, 0.6667, 0.5156], ["Ga", 0.8333, 0.1667, 0.5156], ["N", 0.1667, 0.6667, 0.5012], ["N", 0.3333, 1.0, 0.5012], ["N", 0.1667, 0.1667, 0.5012], ["N", 0.3333, 0.5, 0.5012], ["N", 0.5, 0.8333, 0.5012], ["N", 0.5, 0.3333, 0.5012], ["N", 0.6667, 0.6667, 0.5012], ["N", 0.8333, 1.0, 0.5012], ["N", 0.6667, 0.1667, 0.5012], ["N", 0.8333, 0.5, 0.5012], ["N", 0.0, 0.8333, 0.5012], ["N", 1.0, 0.3333, 0.5012], ["Ga", 0.1667, 0.6667, 0.4571], ["Ga", 0.3333, 1.0, 0.4571], ["Ga", 0.1667, 0.1667, 0.4571], ["Ga", 0.3333, 0.5, 0.4571], ["Ga", 0.5, 0.8333, 0.4571], ["Ga", 0.5, 0.3333, 0.4571], ["Ga", 0.6667, 0.6667, 0.4571], ["Ga", 0.8333, 1.0, 0.4571], ["Ga", 0.6667, 0.1667, 0.4571], ["Ga", 0.8333, 0.5, 0.4571], ["Ga", 0.0, 0.8333, 0.4571], ["Ga", 1.0, 0.3333, 0.4571], ["N", 0.0, 0.5, 0.4426], ["N", 0.1667, 0.8333, 0.4426], ["N", 0.0, 0.0, 0.4426], ["N", 0.1667, 0.3333, 0.4426], ["N", 0.3333, 0.6667, 0.4426], ["N", 0.3333, 0.1667, 0.4426], ["N", 0.5, 0.5, 0.4426], ["N", 0.6667, 0.8333, 0.4426], ["N", 0.5, 0.0, 0.4426], ["N", 0.6667, 0.3333, 0.4426], ["N", 0.8333, 0.6667, 0.4426], ["N", 0.8333, 0.1667, 0.4426], ["Ga", 0.0, 0.5, 0.3985], ["Ga", 0.1667, 0.8333, 0.3985], ["Ga", 0.0, 0.0, 0.3985], ["Ga", 0.1667, 0.3333, 0.3985], ["Ga", 0.3333, 0.6667, 0.3985], ["Ga", 0.3333, 0.1667, 0.3985], ["Ga", 0.5, 0.5, 0.3985], ["Ga", 0.6667, 0.8333, 0.3985], ["Ga", 0.5, 0.0, 0.3985], ["Ga", 0.6667, 0.3333, 0.3985], ["Ga", 0.8333, 0.6667, 0.3985], ["Ga", 0.8333, 0.1667, 0.3985], ["N", 0.1667, 0.6667, 0.384], ["N", 0.3333, 1.0, 0.384], ["N", 0.1667, 0.1667, 0.384], ["N", 0.3333, 0.5, 0.384], ["N", 0.5, 0.8333, 0.384], ["N", 0.5, 0.3333, 0.384], ["N", 0.6667, 0.6667, 0.384], ["N", 0.8333, 1.0, 0.384], ["N", 0.6667, 0.1667, 0.384], ["N", 0.8333, 0.5, 0.384], ["N", 0.0, 0.8333, 0.384], ["N", 1.0, 0.3333, 0.384], ["H", 0.3333, 1.0, 0.361], ["H", 0.1667, 0.1667, 0.361], ["H", 0.3333, 0.5, 0.361], ["H", 0.5, 0.8333, 0.361], ["H", 0.6667, 0.6667, 0.361], ["H", 0.6667, 0.1667, 0.361], ["H", 0.8333, 0.5, 0.361], ["H", 0.0, 0.8333, 0.361], ["H", 1.0, 0.3333, 0.361], ["Ga", 0.003, 0.5017, 0.9985], ["Ga", 0.163, 0.8314, 0.9979], ["Ga", 0.0015, 0.0061, 0.0003], ["Ga", 0.1671, 0.3349, 0.0008], ["Ga", 0.3331, 0.6665, 0.9998], ["Ga", 0.3301, 0.1677, 0.0021], ["Ga", 0.4991, 0.4955, 0.9985], ["Ga", 0.6673, 0.8351, 0.003], ["Ga", 0.5011, 0.001, 0.0006], ["Ga", 0.6675, 0.3318, 0.0001], ["Ga", 0.8344, 0.6699, 0.0006], ["Ga", 0.8326, 0.1669, 0.0009], ["N", 0.1676, 0.668, 0.014], ["N", 0.332, 0.9987, 0.0134], ["N", 0.1663, 0.17, 0.0158], ["N", 0.336, 0.5012, 0.0138], ["N", 0.4978, 0.8336, 0.0144], ["N", 0.5005, 0.3321, 0.0147], ["N", 0.6639, 0.6635, 0.0141], ["N", 0.8329, 0.0015, 0.016], ["N", 0.6652, 0.1653, 0.0153], ["N", 0.8358, 0.5018, 0.0134], ["N", 0.001, 0.8374, 0.0143], ["N", 0.0007, 0.3362, 0.0143], ["Ga", 0.1667, 0.6669, 0.0581], ["Ga", 0.3328, 0.9992, 0.0582], ["Ga", 0.1663, 0.1671, 0.0593], ["Ga", 0.3341, 0.5002, 0.0582], ["Ga", 0.4991, 0.8333, 0.0588], ["Ga", 0.5004, 0.3335, 0.0586], ["Ga", 0.6661, 0.6653, 0.0586], ["Ga", 0.8339, 0.0007, 0.0593], ["Ga", 0.6665, 0.1665, 0.0589], ["Ga", 0.8342, 0.5001, 0.0581], ["Ga", 0.0007, 0.8342, 0.0583], ["Ga", 0.0003, 0.3342, 0.0584], ["N", 0.0, 0.5, 0.073], ["N", 0.1667, 0.8333, 0.073], ["N", 0.0, 0.0, 0.073], ["N", 0.1667, 0.3333, 0.073], ["N", 0.3333, 0.6667, 0.073], ["N", 0.3333, 0.1667, 0.073], ["N", 0.5, 0.5, 0.073], ["N", 0.6667, 0.8333, 0.073], ["N", 0.5, 0.0, 0.073], ["N", 0.6667, 0.3333, 0.073], ["N", 0.8333, 0.6667, 0.073], ["N", 0.8333, 0.1667, 0.073], ["Ga", 0.0, 0.5, 0.1171], ["Ga", 0.1667, 0.8333, 0.1171], ["Ga", 0.0, 0.0, 0.1171], ["Ga", 0.1667, 0.3333, 0.1171], ["Ga", 0.3333, 0.6667, 0.1171], ["Ga", 0.3333, 0.1667, 0.1171], ["Ga", 0.5, 0.5, 0.1171], ["Ga", 0.6667, 0.8333, 0.1171], ["Ga", 0.5, 0.0, 0.1171], ["Ga", 0.6667, 0.3333, 0.1171], ["Ga", 0.8333, 0.6667, 0.1171], ["Ga", 0.8333, 0.1667, 0.1171], ["N", 0.1667, 0.6667, 0.1316], ["N", 0.3333, 1.0, 0.1316], ["N", 0.1667, 0.1667, 0.1316], ["N", 0.3333, 0.5, 0.1316], ["N", 0.5, 0.8333, 0.1316], ["N", 0.5, 0.3333, 0.1316], ["N", 0.6667, 0.6667, 0.1316], ["N", 0.8333, 1.0, 0.1316], ["N", 0.6667, 0.1667, 0.1316], ["N", 0.8333, 0.5, 0.1316], ["N", 0.0, 0.8333, 0.1316], ["N", 1.0, 0.3333, 0.1316], ["Ga", 0.1667, 0.6667, 0.1757], ["Ga", 0.3333, 1.0, 0.1757], ["Ga", 0.1667, 0.1667, 0.1757], ["Ga", 0.3333, 0.5, 0.1757], ["Ga", 0.5, 0.8333, 0.1757], ["Ga", 0.5, 0.3333, 0.1757], ["Ga", 0.6667, 0.6667, 0.1757], ["Ga", 0.8333, 1.0, 0.1757], ["Ga", 0.6667, 0.1667, 0.1757], ["Ga", 0.8333, 0.5, 0.1757], ["Ga", 0.0, 0.8333, 0.1757], ["Ga", 1.0, 0.3333, 0.1757], ["N", 0.0, 0.5, 0.1902], ["N", 0.1667, 0.8333, 0.1902], ["N", 0.0, 0.0, 0.1902], ["N", 0.1667, 0.3333, 0.1902], ["N", 0.3333, 0.6667, 0.1902], ["N", 0.3333, 0.1667, 0.1902], ["N", 0.5, 0.5, 0.1902], ["N", 0.6667, 0.8333, 0.1902], ["N", 0.5, 0.0, 0.1902], ["N", 0.6667, 0.3333, 0.1902], ["N", 0.8333, 0.6667, 0.1902], ["N", 0.8333, 0.1667, 0.1902], ["Ga", 0.0, 0.5, 0.2343], ["Ga", 0.1667, 0.8333, 0.2343], ["Ga", 0.0, 0.0, 0.2343], ["Ga", 0.1667, 0.3333, 0.2343], ["Ga", 0.3333, 0.6667, 0.2343], ["Ga", 0.3333, 0.1667, 0.2343], ["Ga", 0.5, 0.5, 0.2343], ["Ga", 0.6667, 0.8333, 0.2343], ["Ga", 0.5, 0.0, 0.2343], ["Ga", 0.6667, 0.3333, 0.2343], ["Ga", 0.8333, 0.6667, 0.2343], ["Ga", 0.8333, 0.1667, 0.2343], ["N", 0.1667, 0.6667, 0.2487], ["N", 0.3333, 1.0, 0.2487], ["N", 0.1667, 0.1667, 0.2487], ["N", 0.3333, 0.5, 0.2487], ["N", 0.5, 0.8333, 0.2487], ["N", 0.5, 0.3333, 0.2487], ["N", 0.6667, 0.6667, 0.2487], ["N", 0.8333, 1.0, 0.2487], ["N", 0.6667, 0.1667, 0.2487], ["N", 0.8333, 0.5, 0.2487], ["N", 0.0, 0.8333, 0.2487], ["N", 1.0, 0.3333, 0.2487], ["H", 0.3333, 1.0, 0.2717], ["H", 0.1667, 0.1667, 0.2717], ["H", 0.3333, 0.5, 0.2717], ["H", 0.5, 0.8333, 0.2717], ["H", 0.6667, 0.6667, 0.2717], ["H", 0.6667, 0.1667, 0.2717], ["H", 0.8333, 0.5, 0.2717], ["H", 0.0, 0.8333, 0.2717], ["H", 1.0, 0.3333, 0.2717], ["O", 0.1664, 0.3393, 0.9584], ["Zr", 0.5181, 0.7838, 0.9282], ["Zr", 0.2911, 0.2907, 0.9282], ["O", 0.0067, 0.7082, 0.7253], ["Zr", 0.6209, 0.4276, 0.929], ["O", 0.4912, 0.4555, 0.9569], ["O", 0.0337, 0.5289, 0.956], ["Ti", 0.3747, 0.1501, 0.8757], ["O", 0.3504, 0.7018, 0.6738], ["O", 0.2098, 0.6483, 0.7595], ["O", 0.1964, 0.1518, 0.8919], ["O", 0.993, 0.9962, 0.6747], ["Ti", 0.09, 0.2986, 0.8657], ["N", 0.7445, 0.0583, 0.8446], ["Zr", 0.1875, 0.5326, 0.9262], ["N", 0.8782, 0.353, 0.7256], ["O", 0.2965, 0.1532, 0.7818], ["Zr", 0.6064, 0.43, 0.8255], ["O", 0.5143, 0.1233, 0.8541], ["O", 1.0, 0.4933, 0.6742], ["O", 0.9495, 0.8796, 0.7907], ["N", 0.9855, 0.0343, 0.9588], ["Zr", 0.8682, 0.0309, 0.8103], ["Zr", 0.8391, 0.862, 0.935], ["O", 0.0919, 0.3261, 0.9072], ["N", 0.1971, 0.8703, 0.7821], ["Zr", 0.8399, 0.0114, 0.7021], ["Ti", 0.1217, 0.9984, 0.7702], ["O", 0.5363, 0.5208, 0.6742], ["O", 0.5165, 0.7523, 0.852], ["N", 0.6696, 0.3179, 0.9577], ["Ti", 0.968, 0.1702, 0.9375], ["O", 0.0636, 0.1495, 0.841], ["O", 0.3906, 0.6709, 0.7938], ["O", 0.8536, 0.89, 0.8542], ["O", 0.0291, 0.5966, 0.8077], ["Zr", 0.6789, 0.1851, 0.7046], ["O", 0.6708, 0.0084, 0.7216], ["O", 0.9752, 0.3603, 0.8545], ["N", 0.9946, 0.171, 0.7251], ["N", 0.5001, 0.0227, 0.6759], ["Ti", 0.6791, 0.174, 0.9379], ["N", 0.1598, 0.8299, 0.9548], ["N", 0.8437, 0.1816, 0.6755], ["O", 0.0669, 0.1385, 0.7829], ["N", 0.8716, 0.04, 0.9061], ["O", 0.5313, 0.2227, 0.7257], ["Ti", 0.3448, 0.0176, 0.6945], ["Ti", 0.5351, 0.817, 0.8125], ["O", 0.1534, 0.3224, 0.6732], ["Ti", 0.5162, 0.356, 0.6936], ["O", 0.9677, 0.8296, 0.9052], ["N", 0.7861, 0.4478, 0.8444], ["Ti", 0.0024, 0.5777, 0.8519], ["Zr", 0.8574, 0.5189, 0.7027], ["O", 0.066, 0.5891, 0.8982], ["O", 0.8392, 0.684, 0.9583], ["O", 0.5018, 0.0054, 0.9558], ["Zr", 0.5484, 0.3686, 0.7591], ["Zr", 0.3896, 0.0726, 0.8107], ["O", 0.2217, 0.0102, 0.8397], ["Ti", 0.6491, 0.6736, 0.7048], ["Ti", 0.0001, 0.3384, 0.6949], ["N", 0.6827, 0.354, 0.6767], ["Zr", 0.3869, 0.8626, 0.8678], ["N", 0.4545, 0.2513, 0.9104], ["Ti", 0.4379, 0.5668, 0.8729], ["Ti", 0.1872, 0.7839, 0.7438], ["O", 0.6656, 0.8348, 0.9612], ["Zr", 0.2035, 0.2343, 0.7086], ["Zr", 0.0589, 0.9578, 0.867], ["O", 0.6936, 0.8832, 0.7914], ["O", 0.5614, 0.2505, 0.795], ["Zr", 0.8949, 0.6814, 0.803], ["N", 0.3452, 0.1973, 0.6782], ["N", 0.2973, 0.9602, 0.8928], ["O", 0.2155, 0.6921, 0.8459], ["O", 0.83, 0.8281, 0.7191], ["N", 0.556, 0.5047, 0.8679], ["N", 0.8683, 0.6838, 0.6744], ["Zr", 0.7468, 0.2437, 0.8565], ["O", 0.2975, 0.1529, 0.9603], ["O", 0.3966, 0.2625, 0.837], ["Zr", 0.3234, 0.0024, 0.938], ["O", 0.6581, 0.8251, 0.6761], ["O", 0.1779, 0.4243, 0.727], ["O", 0.7359, 0.251, 0.9005], ["O", 0.3429, 0.6622, 0.9575], ["N", 0.417, 0.8974, 0.8178], ["O", 0.569, 0.9458, 0.8992], ["Zr", 0.0041, 0.296, 0.7608], ["Zr", 0.9925, 0.6708, 0.9303], ["N", 0.5174, 0.6819, 0.7276], ["N", 0.8263, 0.1785, 0.9583], ["O", 0.4439, 0.4362, 0.7891], ["O", 0.3595, 0.4885, 0.9112], ["O", 0.7961, 0.558, 0.906], ["N", 0.3906, 0.3682, 0.7295], ["O", 0.1857, 0.4034, 0.7865], ["O", 0.7213, 0.6501, 0.8257], ["O", 0.8592, 0.1897, 0.7903], ["O", 0.2648, 0.4211, 0.851], ["Ti", 0.7334, 0.9442, 0.8775], ["O", 0.3427, 0.6978, 0.899], ["Zr", 0.4785, 0.8311, 0.7031], ["Zr", 0.3488, 0.5246, 0.7538], ["Zr", 0.7703, 0.6712, 0.8714], ["N", 0.9757, 0.7316, 0.8508], ["O", 0.145, 0.012, 0.7289], ["O", 0.6744, 0.5152, 0.7224], ["Zr", 0.247, 0.2821, 0.8089], ["Ti", 0.9877, 0.8351, 0.6962], ["N", 0.6583, 0.7517, 0.9027], ["Ti", 0.2388, 0.7225, 0.8029], ["N", 0.352, 0.9004, 0.7245], ["O", 0.1742, 0.8854, 0.6748], ["O", 0.7267, 0.5131, 0.7819]]}, "structure_after_r2scan": {"lattice_angstrom": [[9.567, 5.524, 0.0], [-9.567, 5.524, 0.0], [0.0, 0.0, 44.34]], "sites_fractional": [["Ga", 0.0003, 0.4998, 0.6319], ["Ga", 0.1671, 0.8375, 0.6326], ["Ga", 0.9994, 0.9991, 0.6323], ["Ga", 0.166, 0.3315, 0.6317], ["Ga", 0.333, 0.6684, 0.6333], ["Ga", 0.3329, 0.1688, 0.6341], ["Ga", 0.5031, 0.5025, 0.6321], ["Ga", 0.6637, 0.8303, 0.633], ["Ga", 0.5003, 0.0025, 0.6332], ["Ga", 0.6692, 0.3342, 0.6339], ["Ga", 0.8356, 0.6662, 0.632], ["Ga", 0.8331, 0.1673, 0.6329], ["N", 0.1661, 0.6692, 0.619], ["N", 0.3338, 0.003, 0.6183], ["N", 0.1662, 0.165, 0.6182], ["N", 0.3341, 0.5007, 0.6191], ["N", 0.5007, 0.8351, 0.6184], ["N", 0.5009, 0.3341, 0.6187], ["N", 0.6689, 0.6681, 0.6181], ["N", 0.8315, 0.9983, 0.6189], ["N", 0.6672, 0.1676, 0.6182], ["N", 0.8341, 0.4992, 0.6178], ["N", 0.0008, 0.8346, 0.6176], ["N", 0.0007, 0.3336, 0.6177], ["Ga", 0.1666, 0.6673, 0.5746], ["Ga", 0.3336, 0.0008, 0.5745], ["Ga", 0.167, 0.1662, 0.5743], ["Ga", 0.3336, 0.5003, 0.5746], ["Ga", 0.5004, 0.8341, 0.5745], ["Ga", 0.5002, 0.333, 0.5747], ["Ga", 0.6672, 0.6672, 0.5741], ["Ga", 0.8329, 0.9997, 0.5746], ["Ga", 0.6666, 0.1669, 0.5745], ["Ga", 0.833, 0.4995, 0.5741], ["Ga", 0.0003, 0.8336, 0.574], ["Ga", 0.9998, 0.3332, 0.574], ["N", 0.0, 0.5, 0.5598], ["N", 0.1667, 0.8333, 0.5598], ["N", 0.0, 0.0, 0.5598], ["N", 0.1667, 0.3333, 0.5598], ["N", 0.3333, 0.6667, 0.5598], ["N", 0.3333, 0.1667, 0.5598], ["N", 0.5, 0.5, 0.5598], ["N", 0.6667, 0.8333, 0.5598], ["N", 0.5, 0.0, 0.5598], ["N", 0.6667, 0.3333, 0.5598], ["N", 0.8333, 0.6667, 0.5598], ["N", 0.8333, 0.1667, 0.5598], ["Ga", 0.0, 0.5, 0.5156], ["Ga", 0.1667, 0.8333, 0.5156], ["Ga", 0.0, 0.0, 0.5156], ["Ga", 0.1667, 0.3333, 0.5156], ["Ga", 0.3333, 0.6667, 0.5156], ["Ga", 0.3333, 0.1667, 0.5156], ["Ga", 0.5, 0.5, 0.5156], ["Ga", 0.6667, 0.8333, 0.5156], ["Ga", 0.5, 0.0, 0.5156], ["Ga", 0.6667, 0.3333, 0.5156], ["Ga", 0.8333, 0.6667, 0.5156], ["Ga", 0.8333, 0.1667, 0.5156], ["N", 0.1667, 0.6667, 0.5012], ["N", 0.3333, 1.0, 0.5012], ["N", 0.1667, 0.1667, 0.5012], ["N", 0.3333, 0.5, 0.5012], ["N", 0.5, 0.8333, 0.5012], ["N", 0.5, 0.3333, 0.5012], ["N", 0.6667, 0.6667, 0.5012], ["N", 0.8333, 1.0, 0.5012], ["N", 0.6667, 0.1667, 0.5012], ["N", 0.8333, 0.5, 0.5012], ["N", 0.0, 0.8333, 0.5012], ["N", 1.0, 0.3333, 0.5012], ["Ga", 0.1667, 0.6667, 0.4571], ["Ga", 0.3333, 1.0, 0.4571], ["Ga", 0.1667, 0.1667, 0.4571], ["Ga", 0.3333, 0.5, 0.4571], ["Ga", 0.5, 0.8333, 0.4571], ["Ga", 0.5, 0.3333, 0.4571], ["Ga", 0.6667, 0.6667, 0.4571], ["Ga", 0.8333, 1.0, 0.4571], ["Ga", 0.6667, 0.1667, 0.4571], ["Ga", 0.8333, 0.5, 0.4571], ["Ga", 0.0, 0.8333, 0.4571], ["Ga", 1.0, 0.3333, 0.4571], ["N", 0.0, 0.5, 0.4426], ["N", 0.1667, 0.8333, 0.4426], ["N", 0.0, 0.0, 0.4426], ["N", 0.1667, 0.3333, 0.4426], ["N", 0.3333, 0.6667, 0.4426], ["N", 0.3333, 0.1667, 0.4426], ["N", 0.5, 0.5, 0.4426], ["N", 0.6667, 0.8333, 0.4426], ["N", 0.5, 0.0, 0.4426], ["N", 0.6667, 0.3333, 0.4426], ["N", 0.8333, 0.6667, 0.4426], ["N", 0.8333, 0.1667, 0.4426], ["Ga", 0.0, 0.5, 0.3985], ["Ga", 0.1667, 0.8333, 0.3985], ["Ga", 0.0, 0.0, 0.3985], ["Ga", 0.1667, 0.3333, 0.3985], ["Ga", 0.3333, 0.6667, 0.3985], ["Ga", 0.3333, 0.1667, 0.3985], ["Ga", 0.5, 0.5, 0.3985], ["Ga", 0.6667, 0.8333, 0.3985], ["Ga", 0.5, 0.0, 0.3985], ["Ga", 0.6667, 0.3333, 0.3985], ["Ga", 0.8333, 0.6667, 0.3985], ["Ga", 0.8333, 0.1667, 0.3985], ["N", 0.1667, 0.6667, 0.384], ["N", 0.3333, 1.0, 0.384], ["N", 0.1667, 0.1667, 0.384], ["N", 0.3333, 0.5, 0.384], ["N", 0.5, 0.8333, 0.384], ["N", 0.5, 0.3333, 0.384], ["N", 0.6667, 0.6667, 0.384], ["N", 0.8333, 1.0, 0.384], ["N", 0.6667, 0.1667, 0.384], ["N", 0.8333, 0.5, 0.384], ["N", 0.0, 0.8333, 0.384], ["N", 1.0, 0.3333, 0.384], ["H", 0.3333, 1.0, 0.361], ["H", 0.1667, 0.1667, 0.361], ["H", 0.3333, 0.5, 0.361], ["H", 0.5, 0.8333, 0.361], ["H", 0.6667, 0.6667, 0.361], ["H", 0.6667, 0.1667, 0.361], ["H", 0.8333, 0.5, 0.361], ["H", 0.0, 0.8333, 0.361], ["H", 1.0, 0.3333, 0.361], ["Ga", 0.0033, 0.5001, 0.9988], ["Ga", 0.162, 0.8286, 0.9979], ["Ga", 0.0004, 0.0041, 0.0], ["Ga", 0.1671, 0.3335, 0.0004], ["Ga", 0.3327, 0.6639, 0.9995], ["Ga", 0.3297, 0.1668, 0.0018], ["Ga", 0.4989, 0.4951, 0.9991], ["Ga", 0.6661, 0.8331, 0.0015], ["Ga", 0.5007, 0.0012, 0.0008], ["Ga", 0.6683, 0.3325, 0.9999], ["Ga", 0.8339, 0.6675, 0.0005], ["Ga", 0.8325, 0.1655, 0.0009], ["N", 0.168, 0.6662, 0.0141], ["N", 0.331, 0.9979, 0.0136], ["N", 0.1656, 0.1684, 0.0156], ["N", 0.3353, 0.4992, 0.0142], ["N", 0.4979, 0.8328, 0.0139], ["N", 0.5004, 0.3309, 0.0147], ["N", 0.6645, 0.6633, 0.0141], ["N", 0.8312, 0.9989, 0.0156], ["N", 0.6658, 0.1657, 0.0153], ["N", 0.8367, 0.5012, 0.0138], ["N", 0.0, 0.8354, 0.0142], ["N", 0.0008, 0.3343, 0.0143], ["Ga", 0.1668, 0.6668, 0.0581], ["Ga", 0.3325, 0.9991, 0.0581], ["Ga", 0.1661, 0.1669, 0.059], ["Ga", 0.3338, 0.4998, 0.0583], ["Ga", 0.4994, 0.8332, 0.0584], ["Ga", 0.5004, 0.3333, 0.0585], ["Ga", 0.6663, 0.6657, 0.0583], ["Ga", 0.8334, 0.0001, 0.0589], ["Ga", 0.6666, 0.1667, 0.0588], ["Ga", 0.8343, 0.5002, 0.0581], ["Ga", 0.0004, 0.834, 0.0582], ["Ga", 0.0003, 0.334, 0.0583], ["N", 0.0, 0.5, 0.073], ["N", 0.1667, 0.8333, 0.073], ["N", 0.0, 0.0, 0.073], ["N", 0.1667, 0.3333, 0.073], ["N", 0.3333, 0.6667, 0.073], ["N", 0.3333, 0.1667, 0.073], ["N", 0.5, 0.5, 0.073], ["N", 0.6667, 0.8333, 0.073], ["N", 0.5, 0.0, 0.073], ["N", 0.6667, 0.3333, 0.073], ["N", 0.8333, 0.6667, 0.073], ["N", 0.8333, 0.1667, 0.073], ["Ga", 0.0, 0.5, 0.1171], ["Ga", 0.1667, 0.8333, 0.1171], ["Ga", 0.0, 0.0, 0.1171], ["Ga", 0.1667, 0.3333, 0.1171], ["Ga", 0.3333, 0.6667, 0.1171], ["Ga", 0.3333, 0.1667, 0.1171], ["Ga", 0.5, 0.5, 0.1171], ["Ga", 0.6667, 0.8333, 0.1171], ["Ga", 0.5, 0.0, 0.1171], ["Ga", 0.6667, 0.3333, 0.1171], ["Ga", 0.8333, 0.6667, 0.1171], ["Ga", 0.8333, 0.1667, 0.1171], ["N", 0.1667, 0.6667, 0.1316], ["N", 0.3333, 1.0, 0.1316], ["N", 0.1667, 0.1667, 0.1316], ["N", 0.3333, 0.5, 0.1316], ["N", 0.5, 0.8333, 0.1316], ["N", 0.5, 0.3333, 0.1316], ["N", 0.6667, 0.6667, 0.1316], ["N", 0.8333, 1.0, 0.1316], ["N", 0.6667, 0.1667, 0.1316], ["N", 0.8333, 0.5, 0.1316], ["N", 0.0, 0.8333, 0.1316], ["N", 1.0, 0.3333, 0.1316], ["Ga", 0.1667, 0.6667, 0.1757], ["Ga", 0.3333, 1.0, 0.1757], ["Ga", 0.1667, 0.1667, 0.1757], ["Ga", 0.3333, 0.5, 0.1757], ["Ga", 0.5, 0.8333, 0.1757], ["Ga", 0.5, 0.3333, 0.1757], ["Ga", 0.6667, 0.6667, 0.1757], ["Ga", 0.8333, 1.0, 0.1757], ["Ga", 0.6667, 0.1667, 0.1757], ["Ga", 0.8333, 0.5, 0.1757], ["Ga", 0.0, 0.8333, 0.1757], ["Ga", 1.0, 0.3333, 0.1757], ["N", 0.0, 0.5, 0.1902], ["N", 0.1667, 0.8333, 0.1902], ["N", 0.0, 0.0, 0.1902], ["N", 0.1667, 0.3333, 0.1902], ["N", 0.3333, 0.6667, 0.1902], ["N", 0.3333, 0.1667, 0.1902], ["N", 0.5, 0.5, 0.1902], ["N", 0.6667, 0.8333, 0.1902], ["N", 0.5, 0.0, 0.1902], ["N", 0.6667, 0.3333, 0.1902], ["N", 0.8333, 0.6667, 0.1902], ["N", 0.8333, 0.1667, 0.1902], ["Ga", 0.0, 0.5, 0.2343], ["Ga", 0.1667, 0.8333, 0.2343], ["Ga", 0.0, 0.0, 0.2343], ["Ga", 0.1667, 0.3333, 0.2343], ["Ga", 0.3333, 0.6667, 0.2343], ["Ga", 0.3333, 0.1667, 0.2343], ["Ga", 0.5, 0.5, 0.2343], ["Ga", 0.6667, 0.8333, 0.2343], ["Ga", 0.5, 0.0, 0.2343], ["Ga", 0.6667, 0.3333, 0.2343], ["Ga", 0.8333, 0.6667, 0.2343], ["Ga", 0.8333, 0.1667, 0.2343], ["N", 0.1667, 0.6667, 0.2487], ["N", 0.3333, 1.0, 0.2487], ["N", 0.1667, 0.1667, 0.2487], ["N", 0.3333, 0.5, 0.2487], ["N", 0.5, 0.8333, 0.2487], ["N", 0.5, 0.3333, 0.2487], ["N", 0.6667, 0.6667, 0.2487], ["N", 0.8333, 1.0, 0.2487], ["N", 0.6667, 0.1667, 0.2487], ["N", 0.8333, 0.5, 0.2487], ["N", 0.0, 0.8333, 0.2487], ["N", 1.0, 0.3333, 0.2487], ["H", 0.3333, 1.0, 0.2717], ["H", 0.1667, 0.1667, 0.2717], ["H", 0.3333, 0.5, 0.2717], ["H", 0.5, 0.8333, 0.2717], ["H", 0.6667, 0.6667, 0.2717], ["H", 0.6667, 0.1667, 0.2717], ["H", 0.8333, 0.5, 0.2717], ["H", 0.0, 0.8333, 0.2717], ["H", 1.0, 0.3333, 0.2717], ["O", 0.1662, 0.334, 0.9581], ["Zr", 0.5114, 0.7381, 0.9262], ["Zr", 0.2897, 0.2848, 0.9272], ["O", 0.0002, 0.693, 0.7248], ["Zr", 0.6214, 0.4324, 0.9295], ["O", 0.495, 0.4638, 0.9575], ["O", 0.033, 0.5221, 0.9565], ["Ti", 0.3768, 0.1407, 0.8761], ["O", 0.3415, 0.6868, 0.6738], ["O", 0.207, 0.6273, 0.7593], ["O", 0.1973, 0.1374, 0.8921], ["O", 0.986, 0.9832, 0.6747], ["Ti", 0.0793, 0.2703, 0.866], ["N", 0.7382, 0.0352, 0.8447], ["Zr", 0.1821, 0.52, 0.9266], ["N", 0.8703, 0.3392, 0.7255], ["O", 0.2878, 0.1292, 0.7825], ["Zr", 0.6065, 0.4133, 0.8245], ["O", 0.5141, 0.1083, 0.8535], ["O", 0.9911, 0.4781, 0.674], ["O", 0.9431, 0.8614, 0.7905], ["N", 0.9862, 0.0284, 0.9584], ["Zr", 0.8622, 0.0076, 0.8098], ["Zr", 0.8422, 0.8522, 0.9348], ["O", 0.0998, 0.3144, 0.9071], ["N", 0.1825, 0.8427, 0.7818], ["Zr", 0.8301, 0.9941, 0.7023], ["Ti", 0.1145, 0.98, 0.7699], ["O", 0.5304, 0.5078, 0.674], ["O", 0.5096, 0.7317, 0.8518], ["N", 0.6788, 0.3274, 0.9574], ["Ti", 0.9657, 0.1602, 0.9369], ["O", 0.0599, 0.1253, 0.8407], ["O", 0.3843, 0.649, 0.7944], ["O", 0.851, 0.8727, 0.8535], ["O", 0.0256, 0.5751, 0.8079], ["Zr", 0.6705, 0.1696, 0.7046], ["O", 0.661, 0.9926, 0.7215], ["O", 0.9687, 0.3351, 0.8553], ["N", 0.9846, 0.1556, 0.7247], ["N", 0.4901, 0.0079, 0.6761], ["Ti", 0.679, 0.1743, 0.9395], ["N", 0.1566, 0.8222, 0.9551], ["N", 0.8341, 0.1661, 0.6758], ["O", 0.0612, 0.1188, 0.7824], ["N", 0.8762, 0.031, 0.9049], ["O", 0.5195, 0.2033, 0.7252], ["Ti", 0.3375, 0.0047, 0.6952], ["Ti", 0.5287, 0.7981, 0.8123], ["O", 0.1436, 0.308, 0.673], ["Ti", 0.5052, 0.3416, 0.6934], ["O", 0.9746, 0.8216, 0.9055], ["N", 0.7816, 0.4279, 0.8446], ["Ti", 0.9992, 0.5614, 0.8519], ["Zr", 0.8497, 0.5033, 0.7025], ["O", 0.0574, 0.57, 0.8985], ["O", 0.837, 0.6743, 0.9581], ["O", 0.5024, 0.018, 0.9574], ["Zr", 0.5444, 0.3531, 0.7584], ["Zr", 0.3877, 0.0567, 0.8111], ["O", 0.2228, 0.9898, 0.8409], ["Ti", 0.642, 0.658, 0.7049], ["Ti", 0.9911, 0.323, 0.6951], ["N", 0.6744, 0.339, 0.6769], ["Zr", 0.3839, 0.8456, 0.8687], ["N", 0.457, 0.2557, 0.9095], ["Ti", 0.4238, 0.5429, 0.869], ["Ti", 0.1783, 0.7596, 0.7439], ["O", 0.6621, 0.8221, 0.9596], ["Zr", 0.1936, 0.2194, 0.7084], ["Zr", 0.0578, 0.9428, 0.8667], ["O", 0.6865, 0.8651, 0.7909], ["O", 0.555, 0.2334, 0.794], ["Zr", 0.8959, 0.6636, 0.8018], ["N", 0.3374, 0.1852, 0.6778], ["N", 0.3084, 0.9546, 0.8941], ["O", 0.2115, 0.6729, 0.8462], ["O", 0.8234, 0.8133, 0.7188], ["N", 0.5498, 0.4932, 0.8651], ["N", 0.8615, 0.6708, 0.6741], ["Zr", 0.7402, 0.2209, 0.8564], ["O", 0.2995, 0.1537, 0.9601], ["O", 0.3928, 0.2432, 0.8366], ["Zr", 0.3191, 0.9954, 0.9389], ["O", 0.6505, 0.8126, 0.6759], ["O", 0.1704, 0.4037, 0.7269], ["O", 0.7273, 0.2235, 0.9006], ["O", 0.3393, 0.6482, 0.9577], ["N", 0.4108, 0.8775, 0.8176], ["O", 0.5627, 0.9094, 0.8993], ["Zr", 0.9959, 0.2787, 0.761], ["Zr", 0.9895, 0.6584, 0.9299], ["N", 0.509, 0.666, 0.7272], ["N", 0.8258, 0.1711, 0.9584], ["O", 0.4375, 0.4166, 0.7884], ["O", 0.3703, 0.4901, 0.9108], ["O", 0.7961, 0.5474, 0.9053], ["N", 0.3844, 0.3523, 0.729], ["O", 0.1791, 0.3831, 0.7864], ["O", 0.722, 0.6327, 0.8241], ["O", 0.8563, 0.171, 0.7911], ["O", 0.2537, 0.3942, 0.8501], ["Ti", 0.7307, 0.926, 0.8779], ["O", 0.33, 0.6818, 0.8994], ["Zr", 0.4695, 0.8151, 0.7033], ["Zr", 0.3415, 0.5067, 0.7539], ["Zr", 0.7672, 0.6559, 0.8698], ["N", 0.9731, 0.7143, 0.8503], ["O", 0.1391, 1.0, 0.7286], ["O", 0.6669, 0.5006, 0.7221], ["Zr", 0.2415, 0.2626, 0.8087], ["Ti", 0.9817, 0.8211, 0.696], ["N", 0.6717, 0.7358, 0.9023], ["Ti", 0.2344, 0.7027, 0.8032], ["N", 0.3416, 0.8822, 0.7244], ["O", 0.1688, 0.8755, 0.6744], ["O", 0.7269, 0.4943, 0.7811]]}, "definitions": "The barrier for holes is the channel's valence edge less the insulator's, and that for electrons is the insulator's conduction edge less the channel's. By our own rule, the glass's valence edge passes over one filled level for every 20 anions, which in oxides usually puts it 0.2 to 0.7 eV under the highest, and with nitrogen can put it further. Its conduction edge passes over up to as many empty levels that are spread over fewer than ten atoms.", "run_times": ["r²SCAN and HSE06 on the channel's crystal (4 atoms): 11 s on 16 vCPUs (Intel Xeon).", "melt, quench and vibrations of the glass with PET-MAD, 6 runs (104 atoms): 2,060 to 2,175 s each on 4 vCPUs (AMD EPYC).", "r²SCAN relaxation of the glass in the DFT code, 6 runs (104 atoms): 117 to 551 s each on 16 vCPUs (AMD EPYC, Intel Xeon).", "levels of the glass in the DFT code, once with HSE06 and twice with dielectric-dependent PBE0, 6 runs (104 atoms): 283 to 658 s each on 16 vCPUs (AMD EPYC, Intel Xeon).", "melt and quench of the insulator on the channel with PET-MAD, 10 runs (285 atoms): 1,115 to 1,453 s each on 16 vCPUs (AMD EPYC, Intel Xeon).", "r²SCAN relaxation of the stack in the DFT code, 10 runs (375 atoms): 290 to 982 s each on 16 vCPUs (AMD EPYC, Intel Xeon)."]}